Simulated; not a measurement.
{"formula": "La2MgGeO6", "space_group": "R-3", "property": "dielectric response", "method": {"name": "r²SCAN perturbation theory, at 0 K", "program": "dft", "known_error": "In our tests against measurements, in r²SCAN, electronic permittivities of main-group and closed-shell compounds were typically 4% too high (65 crystals), and static ones from 20 to 40 were 16% off (20, mostly measured at room temperature)."}, "notes": ["The indices and the reflectance, at normal incidence, hold well below the gap and above the vibrations, and the polarisability is by Clausius and Mossotti's relation. A single permittivity is a mean over directions, and the single index and the reflectance follow from the mean electronic permittivity. The principal indices are listed lowest first, and the birefringence is their spread.", "Tensors have x along a and y in the plane of a and b, and a Born tensor is that of the atom at its site's listed position, with a row for each direction of the field.", "The listed frequencies are harmonic, at Γ and transverse, with each degenerate set given once. Stability away from Γ wasn't calculated.", "The remaining notes are on the crystal's structure and ground state.", "The gap in r²SCAN is typically 20 to 30% too narrow, by our tests."], "structure": {"cell": {"a": 5.521, "c": 13.334}, "sites": [["La", "6c", 0, 0, 0.2506], ["Mg", "3a", 0, 0, 0], ["Ge", "3b", 0, 0, 0.5], ["O", "18f", 0.0148, 0.4495, 0.2477]], "relaxed_in": "r²SCAN", "starting_structure": "a measured one from the Crystallography Open Database"}, "values": {"static_permittivity": 25.8, "electronic_permittivity": 4.38, "ionic_permittivity": 21.4, "refractive_index": 2.09, "principal_refractive_indices": [2.067, 2.107, 2.107], "birefringence": 0.04, "reflectance_below_the_gap": 0.125, "electronic_polarisability_Å3_per_formula_unit": 14.8, "static_permittivity_tensor": [[22.0, 0, 0], [0, 22.0, 0], [0, 0, 33.2]], "electronic_permittivity_tensor": [[4.44, 0, 0], [0, 4.44, 0], [0, 0, 4.27]], "born_charges_e": [{"site": "La", "mean": 4.29, "tensor": [[4.42, 0.07, 0], [-0.07, 4.42, 0], [0, 0, 4.02]]}, {"site": "Mg", "mean": 2.17, "tensor": [[2.2, 0.04, 0], [-0.04, 2.2, 0], [0, 0, 2.11]]}, {"site": "Ge", "mean": 3.76, "tensor": [[3.79, -0.4, 0], [0.4, 3.79, 0], [0, 0, 3.7]]}, {"site": "O", "mean": -2.42, "tensor": [[-2.31, 0.03, 0.02], [-0.04, -2.63, 0.09], [0.01, 0.11, -2.31]]}], "infrared_active_frequencies_cm-1": [129, 169, 275, 336, 366, 382, 387, 403, 601, 632], "permittivity_that_each_adds": [7.97, 7.4, 0.12, 1.43, 3.65, 0.03, 0.37, 0.08, 0.15, 0.18], "other_optical_frequencies_cm-1": [43, 121, 162, 258, 415, 457, 485, 725], "highest_polar_longitudinal_frequency_cm-1": 692}, "ground_state": {"method": "r²SCAN", "program": "dft", "energy_above_hull_meV_per_atom": 0, "magnetic_order": "none"}, "notes_on_the_results": {"notes": ["Of the 21.4 that the ions add to the mean permittivity, 7.97 comes from the vibration at 129 cm⁻¹ (kinetic energy 43% O, 39% La and 16% Ge), 7.40 from that at 169 cm⁻¹ (38% La, 37% O and 21% Ge) and 3.65 from that at 366 cm⁻¹ (54% O, 24% Ge and 22% Mg). The polar vibrations' mean frequency, weighted by what each adds and taken over inverse squares, is 165 cm⁻¹.", "The lowest optical vibration's kinetic energy is 86% O and 14% La, and the highest one's 100% O.", "The structure's symmetry forbids piezoelectricity.", "The remaining notes are on the crystal's structure and ground state.", "The crystal's relaxation began in space group R3 with 10 atoms in the primitive cell, and ended within 0.03 Å of the higher symmetry of space group R-3."]}, "run_times": {"this_property": ["r²SCAN DFPT Γ-point phonons, permittivity and Born charges with their ground state (10 atoms, 80 k-points, 96-point k-mesh for the field's response in a reduced basis): 6.6 min on 4 vCPUs (Intel Xeon 6975P-C)."]}}